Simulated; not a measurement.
{"formula": "Sc6SbP2Se3", "space_group": "C2/m", "property": "plasma frequency and Fermi velocity", "method": {"name": "r²SCAN", "program": "The DFT code and BoltzTraP2 26.3.1", "known_error": "In our tests on 28 metals, its plasma frequencies missed the measured ones by 13% in the median and were mostly too high, most of all in the magnets Fe and FeSn, at 1.7 and 2.6 times the measured."}, "notes": ["BoltzTraP2 interpolated the bands from 15806 irreducible k-points. The sums over the Fermi surface are at 300 K, without spin–orbit coupling. The plasma frequency is Drude's, unscreened. All electrons are taken to have one mean free path λ, which isn't calculated. Correlations that make electrons heavier are left out."], "structure": {"cell": {"a": 16.967, "b": 3.856, "c": 7.832, "beta": 103.49}, "sites": [["Sc", "4i", 0.1732, 0, 0.1129], ["Sc", "4i", 0.1744, 0, 0.5722], ["Sc", "4i", 0.4899, 0, 0.7339], ["Sb", "2a", 0, 0, 0], ["P", "4i", 0.3318, 0, 0.6619], ["Se", "2c", 0, 0, 0.5], ["Se", "4i", 0.3363, 0, 0.1657]], "relaxed_in": "r²SCAN", "starting_structure": "a calculated one from the Alexandria database"}, "values": {"plasma_frequency_eV": 3.01, "rms_fermi_velocity_1e5_m_per_s": 4.42, "resistivity_times_mean_free_path_1e-16_ohm_m2": 25.6, "lowest_plasma_frequency_eV": 2.34, "highest_plasma_frequency_eV": 3.6, "resistivity_times_mean_free_path_along_best_axis_1e-16_ohm_m2": 18.7, "resistivity_times_mean_free_path_along_worst_axis_1e-16_ohm_m2": 41.3}, "ground_state": {"method": "r²SCAN", "program": "dft", "energy_above_hull_meV_per_atom": 39, "magnetic_order": "none"}, "notes_on_the_results": {"notes": ["The plasma frequency is 3.60 eV along b, 2.97 at 4° from the normal to the bc plane and 2.34 at 4° from c, with a root mean square of 3.01. On their own k-mesh, these sums have 0.37 states per eV and atom at the Fermi level.", "The resistivity times λ is 18.7 × 10⁻¹⁶ Ω m² along b, 25.3 at 5° from the normal to the bc plane and 41.3 at 5° from c, with a harmonic mean of 25.6."]}, "run_times": {"this_property": ["r²SCAN single point with band energies, 21 runs (12 atoms, 200 k-points): from 15 s (bands at 86 k-points) to 73 s (bands at 1,756 k-points) on 16 vCPUs (AMD EPYC), summing to 16 min.", "BoltzTraP2, band interpolation and Boltzmann transport, 4 runs (12 atoms, 5 bands): from 2 s (86 irreducible k-points) to 15 s (1,897 irreducible k-points) on 4 vCPUs (AMD EPYC), summing to 23 s.", "BoltzTraP2, band interpolation and Boltzmann transport, 2 runs (12 atoms, 5 bands): 55 s (5,538 irreducible k-points) and 15 min (15,806 irreducible k-points) on 32 vCPUs.", "Together these used 13 vCPU-hours."]}}